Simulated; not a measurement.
{"material": "amorphous Al₆₂Si₃₈ oxynitride with 50% N", "nominal_atomic_percent": {"Al": 26.36, "N": 28.74, "O": 28.74, "Si": 16.16}, "how_its_cells_were_made": "The learned potential PET-MAD-S 1.6 cooled 6 melts of about 100 atoms (starting temperature 3700 to 4000 K) at 82 to 88 K/ps, with its pressure corrected to DFT's, to 45% of their starting temperature, and then to 300 K in a few ps. VASP, in r²SCAN+rVV10 without spin, then relaxed each glass's atoms and volume at 0 K. Springs kept the hot anions from pairing. So fast a quench leaves more disorder than a real glass has, and the composition may really crystallise or unmix.", "cells": 6, "density": {"method": "The volume that VASP's r²SCAN+rVV10 gave after the learned potential's quench.", "known_error": "It was 4% from the measured density (root mean square) in 45 oxide glasses and dense films.", "g_per_cm3": 3.07}, "thermal_conductivity": {"method": "Calculated by the harmonic theory of Allen and Feldman, in r²SCAN+rVV10 without spin, by our plane-wave PAW DFT code. That relaxed each cell's atoms again at its volume, to 0.003 eV/Å, and found its force constants by perturbation theory, at 500 eV and Γ. They were interpolated to 4×4×4 wavevectors, with the long-ranged forces of the Born charges. A mode's diffusivity sums its couplings to the others by the heat flux, and we gave that sum's delta function a Gaussian's standard deviation of 1.6 to 1.7 meV, which is four spacings of the lower half of the modes. The modes have Bose–Einstein statistics, and the structure is frozen at every temperature. Anharmonicity, the long free paths of sound waves, any electrons' heat and a film's interfaces are left out.", "known_error": "It usually reads low, and it failed its check on films. For about 55 bulk oxide glasses at room temperature, it gave a median 0.8 of the measured value, and 0.65 to 1.1 for eight in ten. About a quarter of those were measured as diffusivities, which we multiplied by our own heat capacities. For 19 oxide and nitride films the median was 0.8 too, but that range was 0.5 to 1.6, and it predicted the changes between one laboratory's films no better than assuming none. In–Zn and In–Ga–Zn oxides read 0.45 to 0.75, and no oxide of Hf or Zr could be checked. Other temperatures are nearly unchecked, and the cold values can be much lower still, as Si₃N₄'s was at 100 K.", "numerical_tests": "In tests on three to fourteen oxide cells each, other k-points, a higher cutoff or HSE06 moved the value at 300 K by under 2%. Twice the atoms moved Al₂O₃'s by 2%, and SiO₂'s by −1 ± 8%. VASP's force constants, with our own sum, agreed within 3% in two cells.", "cautions": ["Some of these results are doubtful; see the notes after them."], "at_300_k_w_per_m_k": 1.4, "its_standard_error_over_the_cells": 0.01, "by_cell_at_300_k_w_per_m_k": {"1": 1.43, "2": 1.44, "3": 1.36, "4": 1.37, "5": 1.41, "6": 1.39}, "thermal_diffusivity_at_300_k_mm2_per_s": 0.612, "by_temperature_w_per_m_k": {"100 K": 0.524, "150 K": 0.842, "200 K": 1.08, "250 K": 1.27, "300 K": 1.4, "400 K": 1.58, "500 K": 1.68, "600 K": 1.74}, "notes_on_the_results": {"cautions": ["In every cell, halving or doubling the Gaussian changes the value at 100 K by 12 to 17%."]}}, "minimum_thermal_conductivity": {"method": "Cahill and Pohl's formula, for comparison, with the speeds of sound from Voigt's averages of VASP's r²SCAN+rVV10 elastic constants. For those a learned potential proposed how the ions follow a strain.", "known_error": "For about 75 oxides and nitrides, the value at 300 K was a median 1.0 times the measured one, and 0.7 to 1.6 for eight in ten. Such cells' Young's moduli average about a fifth under the measured ones, so the speeds are probably a tenth low.", "longitudinal_and_transverse_speeds_km_per_s": [8.76, 5.03], "at_300_k_w_per_m_k": 1.5, "at_high_temperature_w_per_m_k": 2.1}, "thermodynamics": {"method": "Our harmonic sums over the same r²SCAN+rVV10 modes of our DFT code, at constant volume.", "known_error": "They weren't checked against measurements. They leave out anharmonicity, expansion, the glass transition and the configurational entropy.", "heat_capacity_j_per_g_k": {"100 K": 0.197, "150 K": 0.362, "200 K": 0.512, "250 K": 0.64, "300 K": 0.744, "400 K": 0.894, "500 K": 0.989, "600 K": 1.05}, "vibrational_entropy_at_300_k_j_per_k_and_mole_of_atoms": 11.8, "zero_point_energy_mev_per_atom": 99.5}, "vibrations": {"method": "Our sums over the same harmonic r²SCAN+rVV10 modes and Allen–Feldman diffusivities of our DFT code, with the cells pooled. A participation ratio is 1 where all atoms share a mode's energy equally.", "known_error": "They weren't checked against measurements. In four cells of various glasses, VASP's wavenumbers agreed within about 5 cm⁻¹ (root mean square). So small a cell describes the lowest band poorly, and overstates a localised mode's participation ratio.", "columns": ["per cent of the modes", "their mean diffusivity in mm²/s", "per cent of the conductivity at 300 K", "their mean participation ratio at Γ", "per cent of the infrared intensity at Γ, by the Born charges of every cell"], "by_wavenumber_per_cm": {"0 to 100": [1.4, 2.068, 7.7, 0.2, 0.3], "100 to 200": [8.9, 0.873, 20.1, 0.46, 1.3], "200 to 300": [14.0, 0.709, 23.8, 0.46, 3.0], "300 to 400": [14.0, 0.661, 19.9, 0.47, 6.0], "400 to 500": [11.6, 0.554, 12.0, 0.47, 7.7], "500 to 600": [10.8, 0.436, 7.4, 0.42, 10.8], "600 to 700": [10.0, 0.324, 4.2, 0.36, 15.5], "700 to 800": [8.9, 0.227, 2.0, 0.26, 18.2], "800 to 900": [8.0, 0.238, 1.5, 0.22, 16.4], "900 to 1000": [6.5, 0.223, 0.9, 0.16, 10.1], "1000 to 1100": [4.3, 0.227, 0.4, 0.1, 7.7], "1100 to 1200": [1.6, 0.182, 0.1, 0.04, 3.0]}}, "dielectric_response": {"method": "Perturbation theory in r²SCAN+rVV10 by our DFT code, on a shifted 2×2×2 mesh, with the ions' part from the harmonic modes at Γ. One soft mode can dominate that part in a cell, so these are medians over every cell.", "known_error": "These weren't themselves checked against measurements. In 356 oxide cells both constants were a median 2% above those of a method in VASP, whose static constant erred by about 25% against measured oxides. That one was 1.6 to 1.8 times too high for five of nine films with much La or Zr, and only 0.4 to 0.6 of the four highest measured constants, those of Nb₂O₅, SrTa₂O₆, LaLuO₃ and a bismuth borate.", "electronic_dielectric_constant": 3.46, "static_dielectric_constant": 9.17, "mean_born_charges_e": {"Al": 2.77, "N": -2.33, "O": -1.99, "Si": 3.15}}, "run_times": ["r²SCAN+rVV10 relaxation, perturbation theory with a field and Allen–Feldman sums in our DFT code, 6 runs (99 to 101 atoms): 306 to 475 s each on 16 vCPUs (AMD EPYC, Intel Xeon)."]}